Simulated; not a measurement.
{"formula": "Ca5GeBi2", "space_group": "Pnma", "property": "refractive index and optical absorption", "method": {"name": "r²SCAN with spin–orbit coupling, by independent particles, with the shift that would give HSE06's gap without the coupling, and without excitons, local fields or phonons", "program": "dft", "known_error": "In our tests it missed 15 measured gaps of compounds of Tl, Pb or Bi by 0.4 eV on average, mostly too low, and eight refractive indices were 4% too high."}, "notes": ["Each transition is smeared by 0.1 eV, which limits how well an onset is placed.", "The remaining notes are on the crystal's structure and ground state.", "Without spin–orbit coupling, the gap in r²SCAN+rVV10 of a compound of Pb, Bi or Po can be far wider than the real one, as it is in PbTe and Bi₂Te₃.", "With spin–orbit coupling a gap in r²SCAN+rVV10 is usually too narrow, so it needn't be nearer the real one than the gap without."], "caution": "The crystal's structure or ground state is in some doubt; see the notes after the results.", "structure": {"cell": {"a": 12.943, "b": 9.47, "c": 8.077}, "sites": [["Ca", "4c", 0.0005, 0.25, 0.0554], ["Ca", "4c", 0.1925, 0.25, 0.6516], ["Ca", "4c", 0.2854, 0.25, 0.176], ["Ca", "8d", 0.0802, 0.526, 0.3321], ["Ge", "4c", 0.0061, 0.25, 0.4462], ["Bi", "8d", 0.1691, 0.0054, 0.9507]], "relaxed_in": "r²SCAN+rVV10", "starting_structure": "a guess, made by putting other elements into another crystal's structure, and relaxing or resizing it with learned potentials"}, "values": {"refractive_index_at_long_wavelengths": 3.58, "electronic_permittivity": 12.8, "refractive_index_at_589_nm": 4.06, "refractive_index_at_589_nm_by_polarisation": {"along a": 4.24, "along b": 3.93, "along c": 4.06}, "birefringence_at_long_wavelengths": 0.061, "birefringence_at_589_nm": 0.304, "abbe_number": null, "onset_of_direct_absorption_at_1_per_μm_eV": 0.71, "onset_above_band_gap_eV": 0.29, "onset_of_direct_absorption_at_10_per_μm_eV": 1.43, "direct_absorption_at_589_nm_per_μm": 37, "efficiency_of_an_ideal_solar_cell_0.5_μm_thick_by_direct_absorption_percent": 9.9}, "ground_state": {"method": "r²SCAN+rVV10", "program": "dft", "energy_above_hull_meV_per_atom": 0, "magnetic_order": "none"}, "notes_on_the_results": {"notes": ["Every transition is moved up by 0.08 eV, which without the coupling would make the least direct gap 0.59 eV, as in HSE06. The coupling narrows r²SCAN's least direct gap by 0.15 eV, to 0.37 eV, which the shift makes 0.45 eV. It narrows r²SCAN's band gap by 0.15 eV, and the same change turns the 0.58 eV in HSE06 into 0.43 eV.", "Some polarisation reaches 1 per μm at 0.66 eV, and at 0.76 eV all of them do, a spread of 0.10 eV. By axis, it is first reached at 0.76 eV along a, 0.66 eV along b and 0.73 eV along c.", "Up to 7 eV, the mean ε₂, smoothed by 0.1 eV, has a peak of 16 at 2.3 eV.", "Light of 589 nm lies above the direct gap, so the index there is the real part of a complex one, which we haven't tested and which can change fast with the wavelength. The mean index doesn't rise from 656 nm to 486, where it is 4.24 and 3.34, so it has no Abbe number.", "Sunlight (AM1.5G) offers 66.8 mA/cm² above the band gap of 0.43 eV, of which a film 500 nm thick on a mirror, with no reflection at its front, absorbs 61.1. With only the radiative loss of a perfect absorber with that gap, a film's efficiency would be 9.9%.", "Without the coupling, by the same functional and shift, absorption would reach 1 per μm at 0.92 eV, which is 0.34 eV above its band gap of 0.58 eV; the spread between polarisations would be 0.12 eV; at 589 nm the absorption would be 32 per μm and the index 4.24; a film's efficiency would be 14.7%.", "The remaining notes are on the crystal's structure and ground state.", "The ground state's band edges weren't searched for again with spin–orbit coupling, so its gap with that may be too wide."]}, "run_times": {"this_property": ["r²SCAN single point (32 atoms, 12 k-points): 33 s on 4 vCPUs (AMD EPYC).", "r²SCAN single point (32 atoms, 54 k-points): 20 s on 16 vCPUs (AMD EPYC).", "r²SCAN single point with band energies, 3 runs (32 atoms, 24 k-points): from 18 s (bands at 4 k-points) to 60 s (bands at 57 k-points) on 16 vCPUs (AMD EPYC), summing to 98 s.", "HSE06 single point with band energies (32 atoms, 8 k-points, bands at 4 k-points): 42 s on 32 vCPUs (AMD EPYC).", "r²SCAN+SOC single point with band energies (32 atoms, 24 k-points, with a search for the band edges over many further k-points): 73 s on 16 vCPUs (AMD EPYC).", "r²SCAN+SOC ground state and band symmetries (32 atoms, 32 k-points): 18 min on 16 vCPUs (AMD EPYC).", "r²SCAN+SOC single point with independent-particle optics (32 atoms, 24 k-points, 192-point k-mesh for the optics, 920 bands): 21 min on 16 vCPUs (AMD EPYC).", "r²SCAN single point with independent-particle optics, 2 runs (32 atoms, 460 bands): 2.0 min (36 k-points, 18-point k-mesh for the optics, k·p interpolation between the k-points) and 2.5 min (24 k-points, 192-point k-mesh for the optics) on 16 vCPUs (AMD EPYC).", "Together these used 13 vCPU-hours."]}}